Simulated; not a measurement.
{"formula": "ScFeGe2", "space_group": "Pbam", "property": "magnetic ground state among collinear orders", "method": {"name": "r²SCAN", "program": "dft", "known_error": "On metals of V to Ni other than oxides and halides in our tests, it told rightly whether a magnet has a net moment or is an antiferromagnet in 82 of 96, made strong magnets' net moments 14% too large on average, and gave moments to 13 of 22 that have no magnetic order. Its competing phases and elements may have used any of our builds. Put on one zero, their energies agreed within 0.13 meV per atom in nine of ten, but about one magnetic run in fifty ended in another state."}, "notes": ["The moments are spins alone, and a site's is that within a sphere whose radius is about 0.4 of its atom's shortest bond.", "A label such as Fe1 counts that element's sites, in the structure's order.", "r²SCAN puts the magnetic metals Cr, Fe and Co too low in energy beside many of their compounds, so one that has been made can seem unstable, most of all where that element is among its competing phases.", "Plain r²SCAN's moments in the antiferromagnetic metals that we tested were about right where the measured ones are large, but 1 to 2 μB too high where those are about 2 μB or less. Plain r²SCAN also gives moments, small or large, to many metals that have no magnetic order."], "caution": "Some of these results are doubtful; see the notes after them.", "values": {"magnetic_order": "antiferromagnetic", "kind_of_order_is_decided_in_this_method": true, "net_moment_μB_per_formula_unit": 0.0, "site_moments_μB": {"Fe1": [2.39, -2.39], "Fe2": [2.31, -2.31]}, "list_of_orders": [{"order": "the ground state's order (spins opposed in none of the Fe1–Fe2 pairs at 2.58 Å, all of the Fe1–Fe1 pairs at 3.98 Å, all of the Fe2–Fe2 pairs at 4.02 Å and all at 4.65 Å)", "energy_meV_per_magnetic_atom": -25}, {"order": "spins opposed in none of the Fe1–Fe2 pairs at 2.58 Å, none of the Fe1–Fe1 pairs at 3.98 Å, all of the Fe2–Fe2 pairs at 4.02 Å and all at 4.65 Å", "energy_meV_per_magnetic_atom": -3.1}, {"order": "spins opposed in none of the Fe1–Fe2 pairs at 2.58 Å, all of the Fe1–Fe1 pairs at 3.98 Å, none of the Fe2–Fe2 pairs at 4.02 Å and none at 4.65 Å", "energy_meV_per_magnetic_atom": -0.1}, {"order": "parallel spins", "energy_meV_per_magnetic_atom": 0}, {"order": "spins opposed in all of the Fe1–Fe2 pairs at 2.58 Å, all of the Fe1–Fe1 pairs at 3.98 Å, all of the Fe2–Fe2 pairs at 4.02 Å and none at 4.65 Å", "energy_meV_per_magnetic_atom": 146}]}, "structure": {"cell": {"a": 9.292, "b": 10.079, "c": 8.049}, "sites": [["Sc", "4g", 0.1655, 0.18, 0], ["Sc", "8i", 0.1705, 0.4541, 0.2427], ["Fe", "4e", 0, 0, 0.2457], ["Fe", "8i", 0.0822, 0.754, 0.2492], ["Ge", "4g", 0.0407, 0.622, 0], ["Ge", "4g", 0.1327, 0.9002, 0], ["Ge", "4h", 0.0434, 0.623, 0.5], ["Ge", "4h", 0.1275, 0.9065, 0.5], ["Ge", "8i", 0.1675, 0.1825, 0.3449]], "relaxed_in": "r²SCAN", "starting_structure": "a calculated one from the Materials Project"}, "ground_state": {"method": "r²SCAN", "program": "dft", "energy_above_hull_meV_per_atom": 9}, "notes_on_the_results": {"notes": ["By their coarse meshes of k-points, the list's energies can be several meV off.", "Spins are parallel out to 2.59 Å, and opposed in all of the Fe1–Fe1 pairs at 3.95 Å and in all of the Fe2–Fe2 pairs at 4.01 Å.", "This is the lowest state found from 66 collinear starts. The list's distances and energies, per Fe, are from rougher runs with fewer k-points, on the structure relaxed from parallel spins. With the two compared states relaxed and with the full k-points, this state lies 33 meV per Fe below parallel spins. The list leaves out further states, from +2.0 up."]}}